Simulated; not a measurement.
{"formula": "TeSO4", "space_group": "C2/c", "property": "electric field gradients and quadrupole couplings", "method": {"name": "r²SCAN+rVV10", "program": "dft", "known_error": "In our tests on 74 crystals, 83 quadrupole couplings of various elements lay typically 10% from the measured ones, and within 25% four times in five, though small ones can be far off."}, "notes": ["The gradients are for atoms at rest. Vzz is the tensor's principal value of largest size. A coupling is the size of eQVzz/h, for the isotope's tabulated quadrupole moment Q (Stone, IAEA, INDC(NDS)-0833, 2021). A site's number counts its element's sites in the structure's order.", "Spin–orbit coupling is left out, which can move the gradients at and beside Te. In our tests it moved some heavy elements' by next to nothing, and Bi's in Bi₂Se₃ by over half.", "The remaining notes are on the crystal's structure and ground state.", "The gap in r²SCAN+rVV10 is typically 20 to 30% too narrow, by our tests."], "structure": {"cell": {"a": 7.769, "b": 12.045, "c": 5.235, "beta": 113.85}, "sites": [["Te", "4e", 0, 0.0704, 0.25], ["S", "4e", 0, 0.3994, 0.25], ["O", "8f", 0.091, 0.3349, 0.5028], ["O", "8f", 0.1564, 0.0345, 0.6704]], "relaxed_in": "r²SCAN+rVV10", "starting_structure": "a calculated one from the Alexandria database"}, "values": {"sites": {"Te": {"Vzz_1e21_V_per_m2": -51.1, "asymmetry": 0.38}, "S": {"Vzz_1e21_V_per_m2": -17.9, "asymmetry": 0.7, "isotope": "33S", "quadrupole_coupling_size_MHz": 30.0, "highest_NQR_line_MHz": 16.2}, "O1": {"Vzz_1e21_V_per_m2": -10.6, "asymmetry": 0.04, "Vzz_axis": "at 83° to its shortest bond (to S)", "isotope": "17O", "quadrupole_coupling_size_MHz": 6.57, "highest_NQR_line_MHz": 1.97}, "O2": {"Vzz_1e21_V_per_m2": 10.9, "asymmetry": 0.73, "Vzz_axis": "at 21° to its shortest bond (to Te)", "isotope": "17O", "quadrupole_coupling_size_MHz": 6.75, "highest_NQR_line_MHz": 1.87}}}, "ground_state": {"method": "r²SCAN+rVV10", "program": "dft", "energy_above_hull_meV_per_atom": 163, "magnetic_order": "none"}, "notes_on_the_results": {"notes": ["By Löwdin's projections, O1's p orbital along the axis of Vzz holds 1.79 electrons, and the two across it 1.52 each on average; O2's p orbital along the axis of Vzz holds 1.46 electrons, and the two across it 1.77 each on average. These counts move charge from anions to cations, so they compare only between sites with like neighbours, and to about 0.03 electron. In our tests such counts followed large changes of a gradient, but not always those of about 10%.", "The remaining notes are on the crystal's structure and ground state.", "Another structure of this formula, one built by analogy with a form of TeSeO₄, in space group Ima2, whose strongest bonds, judged by their lengths, form a three-dimensional network, lies 72 meV per atom below the crystal."]}, "run_times": {"this_property": ["r²SCAN+rVV10 single point with electric field gradients (12 atoms, 200 k-points): 9 s on 16 vCPUs (AMD EPYC).", "r²SCAN+rVV10 single point (12 atoms, 200 k-points): 10 s on 16 vCPUs (AMD EPYC).", "Together these used 5.1 vCPU-minutes."]}}